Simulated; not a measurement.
{"formula": "KBaInBr6", "space_group": "P-31c", "property": "Bader charges", "method": {"name": "r²SCAN+rVV10, with Bader's analysis of the density", "program": "our DFT code", "known_error": "In our tests on over 100 crystals, our DFT code's and VASP's mean charges of an element differed by 0.01 e in the median, and by about 0.3 e at most, in perchlorates, where our DFT code's match a calculation with all the electrons."}, "notes": ["A Bader charge is not an oxidation state: in a salt it's usually smaller, and in an alloy it also counts how the atoms share the space.", "Our own script averages the atoms' charges, and gives any maximum of the density on a bond between two like atoms of a non-metal or metalloid to those atoms.", "The remaining notes are on the crystal's structure and ground state.", "The gap of a halide in r²SCAN+rVV10 is typically 25 to 35% too narrow, by our tests."], "values": {"mean_charges_e": {"K": 0.86, "Ba": 1.59, "In": 1.55, "Br": -0.67}, "mean_basin_volumes_Å3": {"K": 22.4, "Ba": 29.3, "In": 15.1, "Br": 42.9}}, "structure": {"cell": {"a": 7.774, "c": 12.712}, "sites": [["K", "2b", 0, 0, 0], ["Ba", "2c", "1/3", "2/3", 0.25], ["In", "2d", "2/3", "1/3", 0.25], ["Br", "12i", 0.0515, 0.3859, 0.6264]], "relaxed_in": "r²SCAN+rVV10", "starting_structure": "a calculated one from the Alexandria database"}, "ground_state": {"method": "r²SCAN+rVV10", "program": "our DFT code", "energy_above_hull_meV_per_atom": 65, "magnetic_order": "none"}, "notes_on_the_results": {"notes": ["The basins leave out 3% of the cell, where the density is under 0.001 electrons per bohr³."]}, "run_times": {"this_property": ["Our DFT code, r²SCAN+rVV10 single point with Bader charges (18 atoms, 75 k-points): 17 s on 16 vCPUs (Intel Xeon)."]}}